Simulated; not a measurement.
{"molecule": "SiH(OMe)2", "what": "The cross section and rate for the ionisation of hydridodimethoxosilicon by electrons, with its polarisability, in the gas", "formula": "C2H7O2Si", "ligands": {"OMe": "methoxo"}, "about": "Each species is calculated as one molecule in vacuum, in its lowest form found. Molecules are chosen to fill series, and some have never been made.", "series": ["The ions of MH(OMe)2, in the gas", "The ions of Si(OMe)2X, in the gas", "The ions of SiHX2, in the gas", "The ions of SiHₙ(OMe)2, in the gas", "The ions of SiH₃₋ₙ(OMe)ₙ, in the gas", "The ions of SiH(OMe)ₙ, in the gas"], "method": {"structure": "The lowest form found of the neutral, a doublet, from starts that the learned potential OrbMol-v2 proposed. It was relaxed in ωB97X-D3(BJ), in PySCF.", "cross_section": "The binary-encounter-Bethe (BEB) model of Kim and Rudd (Phys. Rev. A 50, 3954), a formula with no fitted constant, on the binding and kinetic energies of Hartree–Fock orbitals from PySCF 2.15.1. Those are in def2-TZVP. The level with the largest share (97%) of the orbital that ωB97X-D3(BJ)'s ion lacks is moved to ωB97M-V's vertical ionisation energy, as is any that lies above that, and the others keep Hartree–Fock's energies, which are often too deep. The rates depend strongly on those levels, so they're rougher than the peak. It's the total over all the ions that a collision gives, but leaves out excitation followed by autoionisation. Orbitals of like energies are listed together. Atoms beyond Ne have that basis uncontracted, and SBKJC core potentials, after Huo and Kim (Chem. Phys. Lett. 319, 576). Ionisation from those cores is left out.", "on_G₀W₀'s_levels": "The same sum, on ωB97X-D3(BJ)'s orbitals in that basis, with their binding energies from PySCF's G₀W₀ (density-fitted, by analytic continuation), and with no level moved. Each estimates a band of the photoelectron spectrum, without spin–orbit coupling, though beyond about 20 eV a real band often breaks up into satellites. Levels that DFT puts deeper than 40 eV only keep DFT's energies, and are marked so. A level's make-up is Löwdin's, in the free atoms' orbitals. Each spin has levels of its own, which only roughly stand for the ion's multiplets.", "dipole_and_polarisability": "ωB97M-V without its VV10 term, in PySCF, with all electrons in x2c-TZVPPall and diffuse functions. The polarisability is the electronic part alone, from the dipole in small static fields."}, "checks_against_measurements": ["On 13 measured peak cross sections of main-group molecules (etchants, CO2 and halides of Si, Ga, Ge and Sn), BEB on Hartree–Fock's levels is off by a mean of 1.54 Å² (20.6%), and it misses the limits that were set beforehand (20% in values, 50% in their differences, and 85% of those with the right sign). Its mean signed error is -9.8%, and its largest is 3.71 Å². Its differences between related molecules are 38% off, and 10 of the 11 that are clearly not zero have the right sign. On those 13, BEB on G₀W₀'s levels is off by 22.7%, and misses the limits too. On 7 more (alcohols, oxides of nitrogen and C2H2), which are too few to judge, the two are off by 12.5% and 20.6%, or 16.1% and 19.5% with a rough value for SiMe4.", "The rates, and the cross sections away from the peak, aren't checked.", "On 240 measured photoelectron bands up to 20 eV, of 50 small closed-shell molecules with no metal (matched in order), G₀W₀ is off by a mean of 0.24 eV (1.6%) and at most 1.0 eV, which passes the limit of 3% that was set beforehand. On 58 measured first bands of closed shells, many with heavy atoms, G₀W₀ is off by a mean of 0.15 eV (1.3%) and at most 0.5 eV, which passes the limit of 3% that was set beforehand. Radicals' aren't checked.", "On 16 measured polarisabilities (of hydrides, halides, three metallocenes and OsO4), ωB97M-V is off by a mean of 0.31 Å³ (3.6%), which passes the limit of 6% that was set beforehand, as do its trends. It had no case like this one, so this counts as unchecked."], "vertical_ionisation_energy_eV": {"ωB97M-V": 7.57, "PBE0-D3(BJ)": 7.74, "r²SCAN-D4": 7.69, "B2GP-PLYP-D3(BJ)": 7.64, "CCSD(T)": 7.66}, "Hartree–Fock_orbitals_[binding_eV,kinetic_eV,electrons]": [[8.8, 25.6, 1, "moved to the ionisation energy"], [12.2, 52.2, 1], [12.5, 52.0, 1], [12.7, 46.6, 2], [13.1, 47.4, 3], [13.6, 38.8, 1], [14.3, 29.4, 1], [15.0, 29.1, 1], [16.4, 40.9, 2], [16.9, 37.8, 2], [17.4, 36.8, 4], [17.9, 41.6, 2], [19.4, 38.9, 1], [19.8, 36.5, 1], [25.4, 41.1, 4], [36.6, 69.5, 3], [37.2, 67.6, 1], [306.9, 436.0, 4], [559.2, 794.4, 4]], "BEB_cross_section_Å²": {"8 eV": 0.0618, "10 eV": 0.363, "12 eV": 0.627, "15 eV": 1.44, "20 eV": 3.59, "30 eV": 7.32, "50 eV": 10.6, "70 eV": 11.5, "100 eV": 11.4, "200 eV": 9.3, "500 eV": 5.56, "1000 eV": 3.4}, "its_peak": {"eV": 80, "Å²": 11.6}, "BEB_rate_coefficient_for_Maxwellian_electrons_m³_per_s": {"kT = 2 eV": {"value": 4.1e-16, "with_the_methods'_highest_and_lowest_ionisation_energies": [3.8e-16, 4.1e-16]}, "kT = 3 eV": {"value": 2.5e-15, "with_the_methods'_highest_and_lowest_ionisation_energies": [2.4e-15, 2.5e-15]}, "kT = 5 eV": {"value": 1.4e-14, "with_the_methods'_highest_and_lowest_ionisation_energies": [1.4e-14, 1.4e-14]}, "kT = 10 eV": {"value": 7.4e-14, "with_the_methods'_highest_and_lowest_ionisation_energies": [7.3e-14, 7.4e-14]}}, "on_G₀W₀'s_levels": {"G₀W₀_levels_[binding_eV,kinetic_eV,electrons,make-up]": [[8.0, 28.3, 1, "44% Si 3p, 22% O 2p"], [11.0, 55.8, 1, "74% O 2p"], [11.3, 55.8, 1, "71% O 2p"], [11.7, 51.0, 3, "62% O 2p"], [12.0, 52.4, 1, "60% O 2p, 20% H 1s"], [12.1, 46.8, 1, "52% O 2p, 21% H 1s"], [12.5, 41.1, 1, "40% O 2p, 24% H 1s"], [13.6, 28.8, 1, "40% H 1s"], [14.1, 29.9, 1, "38% H 1s"], [15.4, 38.9, 2, "45% C 2p, 28% O 2p"], [15.8, 34.4, 3, "46% C 2p, 27% O 2p"], [16.1, 35.0, 2, "38% C 2p, 33% O 2p"], [16.1, 36.4, 1, "35% O 2p, 35% C 2p"], [16.6, 43.2, 2, "46% O 2p, 32% C 2p"], [18.1, 37.4, 2, "37% O 2p, 20% C 2p"], [22.8, 42.7, 4, "38% C 2s, 30% H 1s"], [31.2, 69.7, 3, "66% O 2s"], [31.7, 67.4, 1, "65% O 2s"], [280.9, 435.6, 4, "99% C 1s", "DFT's"], [522.9, 793.8, 4, "100% O 1s", "DFT's"]], "BEB_cross_section_Å²": {"8 eV": 0.000923, "10 eV": 0.25, "12 eV": 0.571, "15 eV": 1.73, "20 eV": 4.39, "30 eV": 8.51, "50 eV": 12.1, "70 eV": 12.9, "100 eV": 12.7, "200 eV": 10.3, "500 eV": 6.11, "1000 eV": 3.72}, "its_peak": {"eV": 78, "Å²": 13.0}, "BEB_rate_coefficient_for_Maxwellian_electrons_m³_per_s": {"kT = 2 eV": 3.8e-16, "kT = 3 eV": 2.7e-15, "kT = 5 eV": 1.6e-14, "kT = 10 eV": 8.6e-14}, "agreement": "Its first level, at 7.99 eV, is 6% above ωB97M-V's vertical ionisation energy. Its peak is 12% above that on Hartree–Fock's levels, and its rate at kT = 3 eV is 7% above theirs."}, "in_ωB97M-V": {"dipole_moment_D": 1.4, "mean_polarisability_Å³": 9.71}, "atoms_in_ωB97X-D3(BJ)_Å": "Si 0.000 0.000 0.000; H -1.225 -0.275 -0.818; C -0.986 -0.944 2.338; O -0.388 0.108 1.600; H -0.294 -1.783 2.460; H -1.898 -1.304 1.850; H -1.248 -0.557 3.324; C 1.502 2.243 0.220; O 0.534 1.472 -0.478; H 1.625 3.187 -0.313; H 1.172 2.446 1.243; H 2.466 1.726 0.252", "run_times": ["ωB97X-D3(BJ) relaxations of a neutral species, with its vibrations, and its single points in four functionals and with spin–orbit coupling, and its ions at that structure, its Hartree–Fock orbitals and its dipole in small fields, in PySCF (12 atoms): 761 s on 4 vCPUs (AMD EPYC).", "ωB97X-D3(BJ) single points of a neutral and its cation, with the neutral's Hartree–Fock orbitals and G0W0 levels, in PySCF (12 atoms): 61 s on 4 vCPUs (Intel Xeon)."]}